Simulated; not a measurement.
{"formula": "CsRbPb2Sb2", "space_group": "P3m1", "property": "orbital make-up of the electronic states", "method": {"name": "r²SCAN+rVV10, with Löwdin's projections of the states", "program": "our DFT code", "known_error": "In our tests on 61 crystals, our DFT code and VASP agreed within 0.05 eV on a centre and 1 point on a share nine times in ten, but another choice of orbitals often changes a share by 10 to 60% of itself, and typically moves a centre by 0.1 eV, or by 0.3 for an early metal's d and 0.7 for a metal's p."}, "notes": ["Our DFT code projects the states on free atoms' orbitals, made orthogonal by Löwdin's method, and our own script averages over energy, so counts and shares are approximate.", "A shell's centre is the mean energy of the middle 80% of its filled states, over all its element's atoms, and its marks are the means around their 10% and 90% points. Its count includes its share of the bonds, so a formally empty shell has one too.", "Energies are from the valence-band top, and states are counted down to −17 eV. A shell may have gaps between its marks, so its centre is a mean and needn't be a level. Weight in a distant band can pull a mark far out, and the centre too.", "The shares of the highest filled and the lowest empty state are means over any states that are degenerate with them. Those within 0.3 eV can differ, since a flatter band nearby can outweigh that state.", "The rest of the states lies in shells that aren't named, such as most elements' outer s, or in no orbital, as between the atoms. Most metals' empty p shells aren't projected on, so their neighbours' counts and shares take in part of that weight.", "The empty d shell of Cs isn't projected on, so the other atoms' shares take in part of that weight.", "These states are calculated without spin–orbit coupling, which would split Cs 5p, Pb 6p, Rb 4p and Sb 5p, and could mix or swap the make-up of the band edges.", "The remaining notes are on the crystal's structure and ground state.", "The ground state's two gaps alone don't show whether spin–orbit coupling has inverted the bands.", "Without spin–orbit coupling, the gap in r²SCAN+rVV10 of a compound of Pb, Bi or Po can be far wider than the real one, as it is in PbTe and Bi₂Te₃.", "With spin–orbit coupling a gap in r²SCAN+rVV10 is usually too narrow, unless the bands are inverted, so it needn't be nearer the real one than the gap without."], "values": {"filled_shells": {"Cs 5p": {"electrons_per_atom": 5.9, "centre_eV": -9.87, "lower_mark_eV": -10.4, "upper_mark_eV": -9.4}, "Rb 4p": {"electrons_per_atom": 6.0, "centre_eV": -12.3, "lower_mark_eV": -12.4, "upper_mark_eV": -12.2}, "Pb 6s": {"electrons_per_atom": 1.8, "centre_eV": -8.35, "lower_mark_eV": -10.5, "upper_mark_eV": -4.7}, "Pb 6p": {"electrons_per_atom": 2.5, "centre_eV": -2.3, "lower_mark_eV": null, "upper_mark_eV": -0.9}, "Sb 5s": {"electrons_per_atom": 1.7, "centre_eV": -8.75, "lower_mark_eV": -10.7, "upper_mark_eV": -6.1}, "Sb 5p": {"electrons_per_atom": 3.7, "centre_eV": -1.91, "lower_mark_eV": -5.4, "upper_mark_eV": -0.8}}, "shares_within_0.3_eV_of_the_valence_band_top_percent": {"Sb 5p": 63, "Pb 6p": 18, "Pb 6s": 8, "Sb 5s": 1, "the rest": 9}, "shares_within_0.3_eV_of_the_conduction_band_bottom_percent": {"Pb 6p": 42, "Sb 5p": 22, "Sb 5s": 9, "Pb 6s": 7, "the rest": 19}, "shares_of_the_highest_filled_state_percent": {"Sb 5p": 71, "Pb 6p": 12, "Pb 6s": 10, "the rest": 7}, "shares_of_the_lowest_empty_state_percent": {"Pb 6p": 54, "Sb 5p": 21, "Sb 5s": 12, "the rest": 12}}, "structure": {"cell": {"a": 4.591, "c": 13.497}, "sites": [["Cs", "1a", 0, 0, 0], ["Rb", "1b", "1/3", "2/3", 0.5007], ["Pb", "1c", "2/3", "1/3", 0.2159], ["Pb", "1c", "2/3", "1/3", 0.7013], ["Sb", "1a", 0, 0, 0.3211], ["Sb", "1b", "1/3", "2/3", 0.8065]], "relaxed_in": "r²SCAN+rVV10", "starting_structure": "a calculated one from the Open Quantum Materials Database"}, "ground_state": {"method": "r²SCAN+rVV10", "program": "our DFT code", "energy_above_hull_meV_per_atom": 14, "magnetic_order": "none"}, "notes_on_the_results": {"notes": ["Part of Pb 6p lies far down, among the s bands, which pull its lower mark down to −7.4 eV, so that isn't given as a value.", "The highest energy at which Cs 5p holds most of the states is −9.53 eV, with no empty range between that and the next filled states. The highest energy at which Rb 4p holds most of the states is −12.18 eV, and the next band begins 0.95 eV above that."]}, "run_times": {"this_property": ["Our DFT code, r²SCAN+rVV10 single point with density of states (6 atoms, 192 k-points, 980-point k-mesh for the density of states): 34 s on 16 vCPUs (Intel Xeon)."]}}